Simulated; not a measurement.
{"formula": "CuPtO2", "space_group": "Pmmm", "property": "magnetic ground state among collinear orders", "method": {"name": "r²SCAN+U (U = 3 eV on Cu)", "program": "dft", "known_error": "It can choose the wrong order, or give one to a crystal that really has none, and on three antiferromagnets of divalent Cu in our tests, r²SCAN with a U made the strongest coupling 1.3 to 1.9 times the measured one. Its competing phases and elements may have used any of our builds. Put on one zero, their energies agreed within 0.13 meV per atom in nine of ten, but about one magnetic run in fifty ended in another state."}, "notes": ["The moments are spins alone, and a site's is that within a sphere whose radius is about 0.4 of its atom's shortest bond.", "The values with spin–orbit coupling rest on a further run, with no atom moved and the spins started along c. All the others leave it out."], "caution": "Some of these results are doubtful; see the notes after them.", "values": {"magnetic_order": "antiferromagnetic", "kind_of_order_is_decided_in_this_method": false, "net_moment_μB_per_formula_unit": 0.0, "site_moments_μB": {"Cu": [0.42, -0.42]}, "with_spin_orbit": {"sizes_of_spin_moments_μB": {"Cu": 0.44}}, "without_it_on_the_same_k_points": {"sizes_of_spin_moments_μB": {"Cu": 0.44}}, "list_of_orders": [{"order": "the ground state's order (spins opposed in all of the Cu–Cu pairs at 2.92 Å, all at 3.09 Å and all at 5.28 Å)", "energy_meV_per_magnetic_atom": -9.4}, {"order": "spins opposed in half of the Cu–Cu pairs at 2.92 Å, all at 3.09 Å and none at 5.28 Å", "energy_meV_per_magnetic_atom": -2.1}, {"order": "spins opposed in none of the Cu–Cu pairs at 2.92 Å, none at 3.09 Å and all at 5.28 Å", "energy_meV_per_magnetic_atom": -0.1}, {"order": "parallel spins", "energy_meV_per_magnetic_atom": 0}]}, "structure": {"cell": {"a": 2.941, "b": 3.086, "c": 5.264}, "sites": [["Cu", "1a", 0, 0, 0], ["Pt", "1h", 0.5, 0.5, 0.5], ["O", "2s", 0.5, 0, 0.2495]], "relaxed_in": "r²SCAN+U (U = 3 eV on Cu)", "starting_structure": "a calculated one from the Alexandria database"}, "ground_state": {"method": "r²SCAN+U", "program": "dft", "energy_above_hull_meV_per_atom": 75}, "notes_on_the_results": {"notes": ["By their coarse meshes of k-points, the list's energies can be several meV off.", "The crystal lies 75 meV per atom above another structure of this formula, one from the Materials Project in space group Pmna.", "The magnetic order is undecided, since the lowest states are too close to rank with confidence. One of them has a net moment of 0.7 μB per formula unit, and the values are for another. Spins are opposed in all of the Cu–Cu pairs at 2.94 Å and in all at 3.09 Å. The spins form alternating (111) layers, 2.0 Å apart.", "This is the lowest state found from 11 collinear starts. The list's distances and energies, per Cu, are from rougher runs with fewer k-points, on the structure relaxed from parallel spins. With the two compared states relaxed and with the full k-points, this state lies 0.9 meV per Cu below parallel spins. The list leaves out further states, from 0.0 up.", "The electrons with a U may settle in several states, and this is the lowest that a search found in this cell.", "The crystal comes out as a metal with its U, which suits insulators: a U favours moments, and an order of charges or orbitals that would open a gap can be missed."]}}